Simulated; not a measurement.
{"material": "amorphous SiO₂/largely crystalline HfO₂ with an oxide layer of 75% Eu and 25% Ga", "family": "dipole layers between amorphous silica and largely crystalline hafnia", "design": {"dopant": "Ga", "codopant": "Eu", "share": 75}, "added_cations_1e14_per_cm2": {"Eu": 5.44, "Ga": 1.81}, "method": "Learned potentials made this structure. NEP89 quenched the two films, and PET-MAD relaxed them, and then, with every mass set to 25 u, melted the middle of the stack at 5000 K, held it at 3200 K for 4.5 ps, cooled it to 1400 K in 9 ps and then to 100 K, and relaxed it. r²SCAN in VASP at 420 eV (PAW, Γ point, dipole correction) then relaxed it for up to 12 steps, towards 0.12 eV/Å. Atoms tagged 0 stayed where the potentials put them, and those tagged 2 moved as one body. A threshold shift is the vacuum step of a blank, which is the same stack with a layer of HfO₂, less this stack's. The learned potential is poor for open 4f shells, so it melted Y in place of Eu, and only the DFT relaxation tells the two apart. There Eu is trivalent, with its 4f electrons held in the core, so their levels are left out of the gap. Our DFT code has no PAW file of Eu, Gd or Yb with 4f in the core, so VASP calculated these cells. The undoped ones are our DFT code's.", "check_against_measurements": "This method missed its check: for six elements, differences between mean shifts were 0.32 V off, where 0.25 was allowed and predicting no change gives 0.44. That supports a large change's direction, and not its size. The other quantities are unchecked. No measured shift was compared for Eu. No measured shift was compared for Ga.", "limits": "There is no silicon channel, gate metal or fixed charge, and the layer was put at the interface by hand. The potentials have no explicit long-range electrostatics. PET-MAD's energies favour large dipoles more than r²SCAN's do, so it probably exaggerates differences between layers. The slab's free faces can set its gap. The melt's height is fixed by an assumed volume for each oxide, which the added thickness mostly repeats.", "note": "This is one small glass. Its step scatters from glass to glass by 0.6 to 1.2 V, depending on the layer, so only the mean of many is a prediction. A state's shares are of its weight inside VASP's PAW spheres, and another division would give other shares.", "zero_of_the_shifts": "The blank only adds HfO₂ to HfO₂, which should shift nothing, yet its vacuum step lies 0.26 ± 0.05 V from that of the stack with no layer, for an unknown cause. So the zero of these shifts is unsure by about that much, and those from the blank were mostly more negative than the measured ones.", "threshold_shift_of_all_cells_V": {"mean": -0.338, "standard_error": 0.074, "cells": 128, "mean_from_the_stack_with_no_layer": -0.073}, "r2SCAN": {"vacuum_step_hafnia_less_silica_eV": -1.09, "slab_gap_eV": 4.081, "highest_filled_state_shares": {"O": 0.92, "Si": 0.0, "Hf": 0.01, "Eu": 0.07, "Ga": 0.0}, "lowest_empty_state_shares": {"O": 0.11, "Si": 0.0, "Hf": 0.82, "Eu": 0.07, "Ga": 0.0}, "threshold_shift_V": 0.074, "largest_force_left_eV_per_angstrom": 0.245, "dopants": {"Eu": {"effective_coordination_number": 5.52, "oxygen_bond_angstrom": 2.291, "share_of_its_oxygens_on_Si": 0.21, "share_of_its_oxygens_on_Hf": 0.71}, "Ga": {"effective_coordination_number": 3.94, "oxygen_bond_angstrom": 1.826, "share_of_its_oxygens_on_Si": 0.29, "share_of_its_oxygens_on_Hf": 0.43}}, "Si_O_Si_bridges": 44, "oxygens_on_one_Si": 8, "O_O_bonds": 0}, "structure_from_the_learned_potentials": {"cell_angstrom": [10.5, 10.5, 29.0], "elements": "O Si O O O Si Si Si Si O O Si O O O O Si O O O O O O Si O Si O O O O O Si O O O O Si O O Si O O Si O Si Si O O O Si Si Si Si O Si Si O Si O O O Si Si O O O O O O O O O O Hf O O O Hf Hf Hf O O O Hf O O O O Hf Hf Hf Hf O Hf Hf O O O O O Hf Hf O O O Hf Hf Hf O O O O O O O Hf O O O O O O O Hf O O Hf Hf Hf O O Hf O O O O Hf O O O O O O Hf Eu Eu O Eu O O Eu Ga Eu O Ga Eu O O O O O O O O", "tags": "10011101111111000001100011010111011110101011100001010001110100000111000122221112212121111111212211222121222122221112111221121212211122112211221211111111111111111111", "positions_angstrom": [[4.873, 8.83, 13.483], [4.524, 10.298, 5.739], [1.972, 4.996, 6.285], [3.138, 10.414, 9.715], [1.597, 4.565, 10.157], [3.456, 4.202, 12.656], [3.104, 3.962, 6.855], [8.141, 6.495, 14.196], [6.239, 8.227, 12.817], [1.087, 8.736, 9.937], [8.47, 6.612, 12.639], [0.574, 9.51, 13.133], [4.385, 3.117, 13.37], [7.617, 2.747, 10.088], [4.598, 0.019, 7.377], [3.506, 0.895, 5.076], [0.924, 6.164, 6.75], [7.426, 4.479, 6.132], [9.435, 8.549, 8.449], [7.542, 5.096, 14.768], [7.15, 9.284, 11.982], [1.912, 10.171, 6.68], [0.801, 6.593, 8.319], [9.848, 1.529, 6.083], [1.254, 8.129, 13.541], [8.952, 5.903, 11.304], [3.828, 8.836, 5.515], [8.29, 1.089, 12.07], [4.62, 3.964, 6.188], [10.211, 2.662, 11.031], [3.808, 6.414, 9.898], [0.047, 7.703, 9.257], [3.237, 8.404, 8.033], [3.319, 5.593, 13.425], [5.64, 7.211, 11.687], [1.814, 3.541, 12.556], [2.244, 9.51, 10.781], [7.57, 10.186, 7.332], [10.208, 5.033, 11.857], [2.565, 8.672, 6.559], [9.712, 9.389, 12.212], [9.697, 3.078, 6.49], [8.579, 2.544, 11.404], [3.292, 8.42, 11.366], [4.513, 7.662, 10.614], [2.15, 1.126, 5.959], [9.974, 0.565, 7.396], [9.91, 5.659, 6.366], [6.497, 2.114, 6.719], [3.171, 4.936, 9.863], [7.138, 0.727, 6.149], [8.469, 10.093, 11.457], [8.919, 4.444, 6.838], [8.658, 4.427, 8.456], [4.135, 9.626, 8.662], [7.379, 4.193, 9.387], [5.185, 8.76, 9.565], [0.719, 3.914, 11.341], [6.092, 4.233, 8.334], [1.603, 10.3, 12.051], [2.488, 2.455, 6.854], [8.942, 10.105, 8.214], [6.124, 3.7, 6.791], [1.508, 7.546, 6.076], [8.492, 1.073, 5.304], [7.625, 5.327, 10.524], [8.63, 10.406, 9.835], [9.651, 6.976, 10.353], [3.309, 4.565, 8.32], [6.03, 0.002, 5.203], [0.724, 1.404, 5.226], [3.928, 4.181, 11.086], [3.537, 2.818, 22.106], [5.287, 3.935, 22.388], [0.04, 5.345, 21.906], [5.28, 5.306, 23.857], [8.502, 6.838, 20.061], [8.138, 2.78, 18.878], [6.861, 5.658, 19.746], [7.04, 1.352, 23.497], [7.038, 0.095, 21.915], [8.704, 4.254, 20.285], [1.786, 0.056, 23.869], [2.641, 0.428, 16.976], [7.034, 8.069, 22.098], [3.163, 9.723, 15.441], [4.465, 1.172, 17.549], [10.175, 7.341, 18.24], [1.648, 8.21, 18.406], [4.338, 2.25, 19.212], [8.318, 8.454, 18.577], [9.789, 0.569, 16.149], [3.525, 5.346, 21.906], [0.105, 6.07, 16.519], [8.791, 3.934, 22.39], [8.784, 5.308, 23.858], [0.255, 10.383, 14.49], [3.502, 3.858, 18.346], [8.792, 0.056, 23.867], [5.288, 0.056, 23.87], [5.285, 9.186, 22.398], [3.425, 5.27, 19.837], [3.534, 0.094, 21.914], [5.861, 1.003, 14.84], [0.04, 2.819, 22.108], [3.531, 6.597, 23.491], [1.788, 3.936, 22.394], [10.25, 5.8, 19.851], [0.039, 0.096, 21.91], [0.033, 8.07, 22.101], [5.291, 2.499, 23.917], [1.78, 7.749, 23.921], [2.406, 1.408, 19.079], [1.592, 9.201, 20.242], [1.695, 4.12, 20.284], [3.538, 1.349, 23.497], [7.08, 4.38, 18.245], [4.97, 6.592, 19.487], [3.4, 9.098, 18.067], [1.79, 2.498, 23.924], [5.285, 7.746, 23.919], [9.175, 9.607, 20.004], [10.028, 1.986, 19.236], [7.032, 6.599, 23.486], [5.82, 3.347, 15.914], [7.03, 5.345, 21.902], [5.139, 8.059, 17.84], [8.785, 9.187, 22.394], [0.039, 1.347, 23.498], [9.47, 2.11, 14.827], [5.772, 9.212, 16.349], [0.326, 0.233, 19.807], [7.041, 2.82, 22.104], [8.781, 7.748, 23.918], [6.422, 1.807, 19.206], [1.816, 6.504, 19.498], [1.783, 9.187, 22.394], [3.533, 8.069, 22.107], [5.164, 4.036, 20.289], [1.017, 4.414, 15.941], [1.784, 5.307, 23.868], [8.788, 2.499, 23.924], [0.751, 9.978, 17.813], [0.033, 6.6, 23.491], [6.139, 5.349, 16.426], [1.06, 2.736, 14.64], [8.306, 1.849, 17.099], [1.249, 3.219, 18.206], [0.882, 1.644, 16.685], [2.934, 1.942, 15.532], [2.996, 7.464, 14.569], [4.581, 2.404, 15.027], [6.57, 0.475, 17.333], [8.557, 9.683, 16.986], [4.923, 9.93, 14.906], [7.502, 2.825, 14.398], [8.125, 3.556, 12.538], [6.922, 7.597, 14.177], [4.523, 6.764, 16.422], [9.346, 6.826, 15.216], [1.692, 7.228, 16.524], [10.16, 4.773, 18.153], [6.493, 9.293, 18.875], [7.013, 6.914, 17.919]]}, "structure_after_r2SCAN": {"cell_angstrom": [10.5, 10.5, 29.0], "elements": "O Si O O O Si Si Si Si O O Si O O O O Si O O O O O O Si O Si O O O O O Si O O O O Si O O Si O O Si O Si Si O O O Si Si Si Si O Si Si O Si O O O Si Si O O O O O O O O O O Hf O O O Hf Hf Hf O O O Hf O O O O Hf Hf Hf Hf O Hf Hf O O O O O Hf Hf O O O Hf Hf Hf O O O O O O O Hf O O O O O O O Hf O O Hf Hf Hf O O Hf O O O O Hf O O O O O O Hf Eu Eu O Eu O O Eu Ga Eu O Ga Eu O O O O O O O O", "tags": "10011101111111000001100011010111011110101011100001010001110100000111000122221112212121111111212211222121222122221112111221121212211122112211221211111111111111111111", "positions_angstrom": [[4.774, 9.007, 13.469], [4.524, 10.298, 5.739], [1.972, 4.996, 6.285], [3.112, 10.433, 9.69], [1.517, 4.6, 10.088], [3.426, 4.276, 12.599], [3.104, 3.962, 6.855], [8.108, 6.684, 14.138], [6.09, 8.318, 12.807], [1.063, 8.764, 9.917], [8.438, 6.738, 12.587], [0.445, 9.597, 13.099], [4.417, 3.224, 13.278], [7.57, 2.774, 10.067], [4.598, 0.019, 7.377], [3.506, 0.895, 5.076], [0.924, 6.164, 6.75], [7.426, 4.479, 6.132], [9.435, 8.549, 8.449], [7.706, 5.26, 14.786], [7.052, 9.325, 11.975], [1.912, 10.171, 6.68], [0.801, 6.593, 8.319], [9.848, 1.529, 6.083], [1.092, 8.195, 13.488], [8.928, 5.928, 11.308], [3.828, 8.836, 5.515], [8.183, 1.143, 12.036], [4.62, 3.964, 6.188], [10.151, 2.707, 11.012], [3.659, 6.501, 9.886], [0.048, 7.704, 9.253], [3.237, 8.404, 8.033], [3.228, 5.632, 13.433], [5.5, 7.242, 11.733], [1.815, 3.592, 12.455], [2.182, 9.575, 10.768], [7.57, 10.186, 7.332], [10.19, 5.063, 11.911], [2.565, 8.672, 6.559], [9.609, 9.451, 12.159], [9.697, 3.078, 6.49], [8.518, 2.589, 11.389], [3.218, 8.492, 11.396], [4.409, 7.702, 10.631], [2.15, 1.126, 5.959], [9.974, 0.565, 7.396], [9.91, 5.659, 6.366], [6.497, 2.114, 6.719], [3.09, 5.0, 9.826], [7.138, 0.727, 6.149], [8.363, 10.146, 11.427], [8.919, 4.444, 6.838], [8.658, 4.427, 8.456], [4.135, 9.626, 8.662], [7.365, 4.225, 9.378], [5.154, 8.764, 9.597], [0.673, 3.952, 11.293], [6.092, 4.233, 8.334], [1.5, 10.366, 12.017], [2.488, 2.455, 6.854], [8.942, 10.105, 8.214], [6.124, 3.7, 6.791], [1.508, 7.546, 6.076], [8.492, 1.073, 5.304], [7.601, 5.385, 10.495], [8.567, 10.424, 9.81], [9.681, 6.939, 10.336], [3.309, 4.565, 8.32], [6.03, 0.002, 5.203], [0.724, 1.404, 5.226], [3.888, 4.286, 11.036], [3.236, 3.295, 21.996], [4.986, 4.412, 22.277], [-0.261, 5.822, 21.795], [4.979, 5.783, 23.746], [8.26, 7.237, 19.983], [7.966, 3.257, 18.667], [6.618, 6.055, 19.654], [6.739, 1.829, 23.387], [6.736, 0.572, 21.805], [8.421, 4.672, 20.18], [1.485, 0.532, 23.759], [2.466, 0.84, 16.883], [6.733, 8.546, 21.988], [2.976, 10.141, 15.337], [4.291, 1.607, 17.389], [9.951, 7.774, 18.195], [1.417, 8.667, 18.341], [4.166, 2.73, 19.018], [8.049, 8.816, 18.536], [9.675, 0.796, 16.033], [3.224, 5.823, 21.795], [-0.119, 6.535, 16.489], [8.489, 4.41, 22.28], [8.482, 5.785, 23.747], [0.079, 10.43, 14.464], [3.286, 4.342, 18.232], [8.491, 0.533, 23.757], [4.986, 0.533, 23.76], [4.983, 9.663, 22.287], [3.172, 5.722, 19.737], [3.233, 0.571, 21.803], [5.702, 1.279, 14.843], [-0.262, 3.296, 21.998], [3.229, 7.074, 23.381], [1.486, 4.413, 22.284], [10.022, 6.22, 19.761], [-0.262, 0.573, 21.799], [-0.268, 8.547, 21.991], [4.99, 2.976, 23.806], [1.478, 8.226, 23.81], [2.301, 1.871, 18.92], [1.308, 9.682, 20.15], [1.4, 4.614, 20.173], [3.237, 1.826, 23.387], [6.851, 4.823, 18.12], [4.721, 7.026, 19.444], [3.175, 9.523, 17.977], [1.489, 2.975, 23.814], [4.984, 8.223, 23.809], [8.858, 10.027, 19.947], [9.812, 2.408, 19.124], [6.731, 7.076, 23.376], [5.652, 3.731, 15.86], [6.729, 5.822, 21.791], [4.894, 8.44, 17.801], [8.484, 9.664, 22.283], [-0.262, 1.824, 23.387], [9.372, 2.236, 14.639], [5.587, 9.475, 16.269], [-0.026, 0.63, 19.72], [6.74, 3.297, 21.993], [8.479, 8.226, 23.808], [6.269, 2.305, 19.036], [1.584, 6.973, 19.423], [1.482, 9.664, 22.284], [3.232, 8.546, 21.996], [4.905, 4.482, 20.188], [0.787, 4.89, 15.892], [1.483, 5.784, 23.757], [8.487, 2.976, 23.814], [0.518, 10.408, 17.737], [-0.268, 7.078, 23.38], [6.015, 5.8, 16.235], [0.85, 3.193, 14.553], [8.172, 2.252, 16.914], [1.043, 3.643, 18.058], [0.686, 1.988, 16.54], [2.738, 2.407, 15.497], [2.876, 7.612, 14.537], [4.434, 2.71, 15.034], [6.408, 0.847, 17.217], [8.38, 10.029, 16.962], [4.738, 10.208, 14.826], [7.359, 3.026, 14.378], [8.078, 3.674, 12.461], [6.726, 7.577, 14.14], [4.257, 7.099, 16.431], [9.187, 7.301, 15.144], [1.473, 7.656, 16.501], [9.862, 5.206, 18.059], [6.238, 9.674, 18.819], [6.766, 7.321, 17.868]]}, "run_times": ["melt and quench of 2 cells with the learned potential PET-MAD, 64 runs (164 atoms): 2,820 to 4,438 s each on 4 vCPUs (AMD EPYC, Intel Xeon).", "r²SCAN relaxation in VASP, 128 runs (164 atoms): 998 to 4,667 s each on 16 vCPUs (AMD EPYC, Intel Xeon).", "HSE06 single point in VASP, 4 runs (164 atoms): 1,735 to 1,908 s each on 16 vCPUs (AMD EPYC, Intel Xeon)."]}